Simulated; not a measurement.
{"formula": "La2AuGaTe5", "space_group": "Cmc2_1", "property": "Bader charges", "method": {"name": "r²SCAN+rVV10, with Bader's analysis of the density", "program": "our DFT code", "known_error": "In our tests on over 100 crystals, our DFT code's and VASP's mean charges of an element differed by 0.01 e in the median, and by about 0.3 e at most, in perchlorates, where our DFT code's match a calculation with all the electrons."}, "notes": ["Sites are numbered by element in the order of the structure's list, and are given only where an element's atoms differ by 0.05 e or more.", "A Bader charge is not an oxidation state: in a salt it's usually smaller, and in an alloy it also counts how the atoms share the space.", "Our own script averages the atoms' charges, and gives any maximum of the density on a bond between two like atoms of a non-metal or metalloid to those atoms.", "The values leave out spin–orbit coupling.", "The remaining notes are on the crystal's structure and ground state.", "The ground state's band edges weren't searched for again with spin–orbit coupling, so its gap with that may be too wide. The ground state's two gaps alone don't show whether spin–orbit coupling has inverted the bands.", "Without spin–orbit coupling, a narrow gap in r²SCAN+rVV10 of a compound of Sb, Te, Hg or Tl can be too wide as well as too narrow.", "With spin–orbit coupling a gap in r²SCAN+rVV10 is usually too narrow, unless the bands are inverted, so it needn't be nearer the real one than the gap without."], "structure": {"cell": {"a": 4.426, "b": 19.579, "c": 12.845}, "sites": [["La", "4a", 0, 0.114, 0], ["La", "4a", 0, 0.1289, 0.3815], ["Au", "4a", 0, 0.2633, 0.5604], ["Ga", "4a", 0, 0.4201, 0.2217], ["Te", "4a", 0, 0.0428, 0.616], ["Te", "4a", 0, 0.3102, 0.0372], ["Te", "4a", 0, 0.3103, 0.3393], ["Te", "4a", 0, 0.3696, 0.689], ["Te", "4a", 0, 0.4986, 0.3962]], "relaxed_in": "r²SCAN+rVV10", "starting_structure": "a calculated one from the Alexandria database"}, "values": {"mean_charges_e": {"La": 1.72, "Au": -0.47, "Ga": 0.69, "Te": -0.73}, "charges_of_unlike_sites_e": {"Te1": -0.65, "Te2": -0.48, "Te3": -0.75, "Te4": -0.82, "Te5": -0.96}, "mean_basin_volumes_Å3": {"La": 23.3, "Au": 25.6, "Ga": 17.1, "Te": 37.8}}, "ground_state": {"method": "r²SCAN+rVV10", "program": "our DFT code", "energy_above_hull_meV_per_atom": 74, "magnetic_order": "none"}, "run_times": {"this_property": ["Our DFT code, r²SCAN+rVV10 single point with Bader charges (18 atoms, 80 k-points): 34 s on 16 vCPUs (AMD EPYC)."]}}